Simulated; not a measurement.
{"formula": "SrCaZnP2", "space_group": "Cmc2_1", "property": "point defect", "of": {"defect": "Zn vacancy"}, "method": {"name": "HSE06 supercell at one k-point, with the atoms held where r²SCAN left them after a search in PBEsol, and corrected for its size", "program": "VASP 6.6.1, with our DFT code for the band gap and the permittivities, and pydefect 0.10.1 for the correction"}, "notes": ["Charges from +2 to −2 were calculated, in a supercell of 50 atoms whose images lie 11.0 Å apart. There, at one mean-value k-point, away from Γ, VASP relaxed 22 defect structures with PBEsol, and then, with r²SCAN, the best at each charge that the defect held. A relaxation stops, often at its first step in the second functional, once it is predicted to gain under 4 meV more in the first or 8 meV in the second, and that gain is counted. One that runs out of steps may have up to 50 meV left. The size correction (after Kumagai and Oba) uses a static permittivity of 15.1 to 17.3 by axis.", "Only the nearest neighbours are listed, so longer bonds may be left out."], "caution": "Some of these results are doubtful; see the notes after them.", "structure": {"cell": {"a": 4.075, "b": 16.369, "c": 7.348}, "sites": [["Sr", "4a", 0, 0.0315, 0], ["Ca", "4a", 0, 0.2065, 0.33], ["Zn", "4a", 0, 0.3789, 0.1061], ["P", "4a", 0, 0.171, 0.7285], ["P", "4a", 0, 0.4235, 0.7988]], "relaxed_in": "r²SCAN", "starting_structure": "a calculated one, made by putting other elements into a structure from the Materials Project or the Crystallography Open Database and relaxing it with the learned potential PET-OMat"}, "values": {"host_band_gap_eV": 1.0, "stable_charges": [2, -2], "transition_levels": [{"charges": "+2/-2", "above_valence_band_eV": 0.22, "below_conduction_band_eV": 0.78}]}, "ground_state": {"method": "r²SCAN", "program": "our DFT code", "energy_above_hull_meV_per_atom": 62, "magnetic_order": "none"}, "notes_on_the_results": {"notes": ["VASP then ran HSE06 on five of the defect's structures and on the perfect cell, with the atoms held. Those are the states that were stable in r²SCAN or might become so, and the hybrid hasn't tested any other charge. The valence-band top is the perfect cell's highest level, moved by r²SCAN's step from its k-point to the true top, and the gap of 1.0 eV is HSE06's by our DFT code.", "As the Fermi level rises through the gap, the defect's charge goes from +2 to −2. (+2/−2) lies 0.22 eV above the valence-band top and 0.78 eV below the conduction-band bottom. It takes more than one electron at once (negative U), and there the charge +1 lies 0.29 eV higher, 0 lies 0.23 eV higher and −1 lies 0.14 eV higher by a hydrogen-like estimate.", "Counting from the valence-band top, the study from r²SCAN's energies, in the same gap, has (+2/−2) at 0.18 eV.", "At a charge of −2, its 3 nearest P (at first 2.37 Å away) move by 0.1 to 0.3 Å outwards. At a charge of +2, one P atom nearby moves 2.1 Å, into the empty site, and then has 2 P at 2.29 Å.", "At a charge of 0 or above, the vacancy's holes can bond the anions around it in many ways. So further starting structures brought those anions together, or moved one towards the empty site. The most promising new structures, if any, were also relaxed in r²SCAN, and count where it finds them clearly lower. A still lower one isn't ruled out. That near the valence-band top, and at so high a charge, (+2/−2) may not lie in the gap at all, given the error of the correction for the cell's size.", "The remaining notes are on the crystal's structure and ground state.", "The crystal lies 62 meV per atom above another structure of this formula, one from OQMD in space group Cmc2_1 too but with its atoms arranged differently.", "At its size, the gap in r²SCAN is typically 20 to 40% too narrow, by our tests, and can be under half the real one."], "on_the_method": {"known_error": "This sort of defect wasn't checked systematically, but donors' levels deeper than 0.1 eV were 0.3 eV from measured ones on average, and anion vacancies' 0.5 eV."}}, "run_times": {"this_property": ["Our DFT code, r²SCAN single point (10 atoms, 48 k-points): 10 s on 4 vCPUs (AMD EPYC).", "Our DFT code, HSE06 single point with band energies (10 atoms, 80 k-points, bands at 2 k-points): 1.7 min on 16 vCPUs (AMD EPYC).", "Our DFT code, r²SCAN single point with band energies (10 atoms, 80 k-points, bands at 4 k-points): 14 s on 4 vCPUs (AMD EPYC).", "Our DFT code, r²SCAN DFPT Γ-point phonons, permittivity and Born charges with their ground state (10 atoms, 120 k-points, 630-point k-mesh for the density and further k-points of its own for the field's response): 1.8 min on 16 vCPUs (AMD EPYC).", "pydefect, finite-size charge corrections, 24 runs: 2 to 5 s each on 4 vCPUs, summing to 58 s.", "Its runs, timed or not, include those on the perfect crystal, and the semilocal search for the defect's structures."]}}